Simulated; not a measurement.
{"formula": "ScTe", "space_group": "P6_3/mmc", "property": "Bader charges", "method": {"name": "r²SCAN+rVV10, with Bader's analysis of the density", "program": "our DFT code", "known_error": "In our tests on over 100 crystals, our DFT code's and VASP's mean charges of an element differed by 0.01 e in the median, and by about 0.3 e at most, in perchlorates, where our DFT code's match a calculation with all the electrons."}, "notes": ["A Bader charge is not an oxidation state: in a salt it's usually smaller, and in an alloy it also counts how the atoms share the space.", "Our own script averages the atoms' charges, and gives any maximum of the density on a bond between two like atoms of a non-metal or metalloid to those atoms.", "Electrons between the atoms, as in an electride, count as an atom's unless the density has a maximum there.", "The values leave out spin–orbit coupling."], "values": {"mean_charges_e": {"Sc": 1.47, "Te": -1.47}, "mean_basin_volumes_Å3": {"Sc": 12.5, "Te": 38.1}}, "structure": {"cell": {"a": 4.116, "c": 6.901}, "sites": [["Sc", "2a", 0, 0, 0], ["Te", "2c", "1/3", "2/3", 0.25]], "relaxed_in": "r²SCAN+rVV10", "starting_structure": "a calculated one from the Materials Project"}, "ground_state": {"method": "r²SCAN+rVV10", "program": "our DFT code", "energy_above_hull_meV_per_atom": 0, "magnetic_order": "none"}, "notes_on_the_results": {"notes": ["The remaining notes are on the crystal's structure and ground state.", "Another structure of this formula, a measured one (COD 2018282) in space group P6_3/mmc too but with its atoms arranged differently, lies 17 meV per atom above the crystal."]}, "run_times": {"this_property": ["Our DFT code, r²SCAN+rVV10 single point with Bader charges (4 atoms, 2,560 k-points): 11 s on 4 vCPUs (AMD EPYC)."]}}